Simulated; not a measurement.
{"series": "A free film of a compound in the phase monoclinic (P2₁/c) with (001) faces, 6 layers of cations thick, at +3% biaxial strain, bare", "what_changes": "the compound", "about": "These values are gathered from the members' own records, and the series may have further members that aren't given here. A pair of members is compared in the methods that have both. The methods disagree on it if two put it in opposite orders, each by more than any stated margin, and it's otherwise too close to tell if one is within that margin. Signs are counted likewise. A percentage is null where the mean size is within the margin. Agreement between methods doesn't show that they're right.", "quantities": [{"quantity": "the mean surface energy of its two faces, in J/m²", "methods_and_checks": ["Single points, in VASP unless another code is named, on r²SCAN+rVV10 structures that the learned potential PET-MAD searched, at 0 K with static nuclei. One-shot HSE06 is HSE06's energy and levels on r²SCAN+rVV10's orbitals, without self-consistency. r²SCAN+rVV10's bare surface energies, as means over Wulff shapes, against 17 measured on oxides, nearly all by calorimetry on powders: 28% off on average (our mark is 25%), and 7 are too large in size; the changes between them are 79% off (mark 50%), and 37 of 49 go the right way. This missed our marks. The measurements disagree too: monoclinic ZrO2 has 3.45 J/m² by its heat of solution (Radha et al., 2009), and 1.93 by that of adsorbing water (Drazin and Castro, 2015). r²SCAN+rVV10's shifts of the outer atoms, against 18 from diffraction on TiO2, Al2O3, MgO and ZnO: 64% off on average (our mark is 40%), and 12 are too large in size; 16 of 18 have the right sign. This missed our marks. A search with twice the effort, from another seed, found a lower form, by over 0.02 J/m², in 0 of 40 bare films that keep their phase. The largest gain was 0.00 J/m², or 0% of their mean surface energy. The records give the forms so found, but a film with no such start may have missed as much."], "members": [{"member": "HfO2", "r²SCAN+rVV10": 2.05, "r²SCAN": 1.771, "PBEsol": 1.691, "LDA": 1.95, "one-shot HSE06": 1.567, "HSE06": 1.559}, {"member": "ZrO2", "r²SCAN+rVV10": 1.848, "r²SCAN": 1.593, "PBEsol": 1.53, "LDA": 1.805, "one-shot HSE06": 1.43, "HSE06": 1.432}, {"member": "Hf0.5Zr0.5O2", "r²SCAN+rVV10": 1.944, "r²SCAN": 1.679, "PBEsol": 1.609, "LDA": 1.875, "one-shot HSE06": 1.498, "HSE06": 1.495}], "agreement": {"margin": 0.02, "all methods": {"on_each_member's_sign": {"agree": 3, "disagree": 0}, "on_each_pair's_order": {"agree": 3, "disagree": 0}}, "r²SCAN against r²SCAN+rVV10": {"on_each_member's_sign": {"agree": 3, "disagree": 0}, "on_each_pair's_order": {"agree": 3, "disagree": 0}, "mean_difference": -0.266, "mean_absolute_difference_as_percent_of_the_mean_size": 13.7, "mean_absolute_difference_in_changes_between_members_as_percent_of_their_mean_size": 11.9}, "PBEsol against r²SCAN+rVV10": {"on_each_member's_sign": {"agree": 3, "disagree": 0}, "on_each_pair's_order": {"agree": 3, "disagree": 0}, "mean_difference": -0.337, "mean_absolute_difference_as_percent_of_the_mean_size": 17.3, "mean_absolute_difference_in_changes_between_members_as_percent_of_their_mean_size": 20.3}, "LDA against r²SCAN+rVV10": {"on_each_member's_sign": {"agree": 3, "disagree": 0}, "on_each_pair's_order": {"agree": 3, "disagree": 0}, "mean_difference": -0.0707, "mean_absolute_difference_as_percent_of_the_mean_size": 3.6, "mean_absolute_difference_in_changes_between_members_as_percent_of_their_mean_size": 28.2}, "one-shot HSE06 against r²SCAN+rVV10": {"on_each_member's_sign": {"agree": 3, "disagree": 0}, "on_each_pair's_order": {"agree": 3, "disagree": 0}, "mean_difference": -0.449, "mean_absolute_difference_as_percent_of_the_mean_size": 23.1, "mean_absolute_difference_in_changes_between_members_as_percent_of_their_mean_size": 32.2}, "HSE06 against r²SCAN+rVV10": {"on_each_member's_sign": {"agree": 3, "disagree": 0}, "on_each_pair's_order": {"agree": 3, "disagree": 0}, "mean_difference": -0.452, "mean_absolute_difference_as_percent_of_the_mean_size": 23.2, "mean_absolute_difference_in_changes_between_members_as_percent_of_their_mean_size": 37.1}}}, {"quantity": "the film's energy over the compound's usual crystal, in meV per cation", "methods_and_checks": ["Single points, in VASP unless another code is named, on r²SCAN+rVV10 structures that the learned potential PET-MAD searched, at 0 K with static nuclei. One-shot HSE06 is HSE06's energy and levels on r²SCAN+rVV10's orbitals, without self-consistency. r²SCAN+rVV10's bare surface energies, as means over Wulff shapes, against 17 measured on oxides, nearly all by calorimetry on powders: 28% off on average (our mark is 25%), and 7 are too large in size; the changes between them are 79% off (mark 50%), and 37 of 49 go the right way. This missed our marks. The measurements disagree too: monoclinic ZrO2 has 3.45 J/m² by its heat of solution (Radha et al., 2009), and 1.93 by that of adsorbing water (Drazin and Castro, 2015). r²SCAN+rVV10's shifts of the outer atoms, against 18 from diffraction on TiO2, Al2O3, MgO and ZnO: 64% off on average (our mark is 40%), and 12 are too large in size; 16 of 18 have the right sign. This missed our marks. A search with twice the effort, from another seed, found a lower form, by over 0.02 J/m², in 0 of 40 bare films that keep their phase. The largest gain was 0.00 J/m², or 0% of their mean surface energy. The records give the forms so found, but a film with no such start may have missed as much."], "members": [{"member": "HfO2", "r²SCAN+rVV10": 680.4, "r²SCAN": 588.4, "PBEsol": 569.5, "LDA": 685.5, "one-shot HSE06": 538.2, "HSE06": 536.2}, {"member": "ZrO2", "r²SCAN+rVV10": 625.1, "r²SCAN": 540.1, "PBEsol": 537.8, "LDA": 654.7, "one-shot HSE06": 511.6, "HSE06": 511.2}, {"member": "Hf0.5Zr0.5O2", "r²SCAN+rVV10": 651.9, "r²SCAN": 563.8, "PBEsol": 553.8, "LDA": 669.9, "one-shot HSE06": 525.4, "HSE06": 524.0}], "agreement": {"margin": 3.0, "all methods": {"on_each_member's_sign": {"agree": 3, "disagree": 0}, "on_each_pair's_order": {"agree": 3, "disagree": 0}}, "r²SCAN against r²SCAN+rVV10": {"on_each_member's_sign": {"agree": 3, "disagree": 0}, "on_each_pair's_order": {"agree": 3, "disagree": 0}, "mean_difference": -88.4, "mean_absolute_difference_as_percent_of_the_mean_size": 13.5, "mean_absolute_difference_in_changes_between_members_as_percent_of_their_mean_size": 12.7}, "PBEsol against r²SCAN+rVV10": {"on_each_member's_sign": {"agree": 3, "disagree": 0}, "on_each_pair's_order": {"agree": 3, "disagree": 0}, "mean_difference": -98.8, "mean_absolute_difference_as_percent_of_the_mean_size": 15.1, "mean_absolute_difference_in_changes_between_members_as_percent_of_their_mean_size": 42.7}, "LDA against r²SCAN+rVV10": {"on_each_member's_sign": {"agree": 3, "disagree": 0}, "on_each_pair's_order": {"agree": 3, "disagree": 0}, "mean_difference": 17.6, "mean_absolute_difference_as_percent_of_the_mean_size": 2.7, "mean_absolute_difference_in_changes_between_members_as_percent_of_their_mean_size": 44.3}, "one-shot HSE06 against r²SCAN+rVV10": {"on_each_member's_sign": {"agree": 3, "disagree": 0}, "on_each_pair's_order": {"agree": 3, "disagree": 0}, "mean_difference": -127.0, "mean_absolute_difference_as_percent_of_the_mean_size": 19.5, "mean_absolute_difference_in_changes_between_members_as_percent_of_their_mean_size": 51.9}, "HSE06 against r²SCAN+rVV10": {"on_each_member's_sign": {"agree": 3, "disagree": 0}, "on_each_pair's_order": {"agree": 3, "disagree": 0}, "mean_difference": -129.0, "mean_absolute_difference_as_percent_of_the_mean_size": 19.7, "mean_absolute_difference_in_changes_between_members_as_percent_of_their_mean_size": 54.8}}}, {"quantity": "the film's gap, in eV", "methods_and_checks": ["Single points, in VASP unless another code is named, on r²SCAN+rVV10 structures that the learned potential PET-MAD searched, at 0 K with static nuclei. One-shot HSE06 is HSE06's energy and levels on r²SCAN+rVV10's orbitals, without self-consistency. The crystals' ionisation energies in HSE06, one-shot or self-consistent, against 9 from photoemission on oxides and GaN: 7% off on average (our mark is 10%), and 3 are too large in size; the changes between them are 71% off (mark 50%), and 24 of 27 go the right way. This missed our marks. A search with twice the effort, from another seed, found a lower form, by over 0.02 J/m², in 0 of 40 bare films that keep their phase. The largest gain was 0.00 J/m², or 0% of their mean surface energy. The records give the forms so found, but a film with no such start may have missed as much. One-shot gaps are wider than self-consistent ones by 10% in TiO2, 32% in CeO2, and within 5% of them in our other compounds that had both."], "members": [{"member": "HfO2", "r²SCAN+rVV10": 4.34, "one-shot HSE06": 5.59, "HSE06": 5.45}, {"member": "ZrO2", "r²SCAN+rVV10": 3.99, "one-shot HSE06": 5.21, "HSE06": 5.08}, {"member": "Hf0.5Zr0.5O2", "r²SCAN+rVV10": 4.06, "one-shot HSE06": 5.29, "HSE06": 5.17}], "agreement": {"margin": 0.05, "all methods": {"on_each_member's_sign": {"agree": 3, "disagree": 0}, "on_each_pair's_order": {"agree": 3, "disagree": 0}}, "one-shot HSE06 against r²SCAN+rVV10": {"on_each_member's_sign": {"agree": 3, "disagree": 0}, "on_each_pair's_order": {"agree": 3, "disagree": 0}, "mean_difference": 1.23, "mean_absolute_difference_as_percent_of_the_mean_size": 29.9, "mean_absolute_difference_in_changes_between_members_as_percent_of_their_mean_size": 8.6}, "HSE06 against r²SCAN+rVV10": {"on_each_member's_sign": {"agree": 3, "disagree": 0}, "on_each_pair's_order": {"agree": 3, "disagree": 0}, "mean_difference": 1.1, "mean_absolute_difference_as_percent_of_the_mean_size": 26.7, "mean_absolute_difference_in_changes_between_members_as_percent_of_their_mean_size": 5.7}}}, {"quantity": "the crystal's ionisation energy through the film's faces, as their mean, in eV", "methods_and_checks": ["Single points, in VASP unless another code is named, on r²SCAN+rVV10 structures that the learned potential PET-MAD searched, at 0 K with static nuclei. One-shot HSE06 is HSE06's energy and levels on r²SCAN+rVV10's orbitals, without self-consistency. The crystals' ionisation energies in HSE06, one-shot or self-consistent, against 9 from photoemission on oxides and GaN: 7% off on average (our mark is 10%), and 3 are too large in size; the changes between them are 71% off (mark 50%), and 24 of 27 go the right way. This missed our marks. A search with twice the effort, from another seed, found a lower form, by over 0.02 J/m², in 0 of 40 bare films that keep their phase. The largest gain was 0.00 J/m², or 0% of their mean surface energy. The records give the forms so found, but a film with no such start may have missed as much. One-shot gaps are wider than self-consistent ones by 10% in TiO2, 32% in CeO2, and within 5% of them in our other compounds that had both."], "members": [{"member": "HfO2", "r²SCAN+rVV10": 7.55, "one-shot HSE06": 8.29, "HSE06": 8.26}, {"member": "ZrO2", "r²SCAN+rVV10": 7.39, "one-shot HSE06": 8.12, "HSE06": 8.09}, {"member": "Hf0.5Zr0.5O2", "r²SCAN+rVV10": 7.47, "one-shot HSE06": 8.2, "HSE06": 8.17}], "agreement": {"margin": 0.05, "all methods": {"on_each_member's_sign": {"agree": 3, "disagree": 0}, "on_each_pair's_order": {"agree": 3, "disagree": 0}}, "one-shot HSE06 against r²SCAN+rVV10": {"on_each_member's_sign": {"agree": 3, "disagree": 0}, "on_each_pair's_order": {"agree": 3, "disagree": 0}, "mean_difference": 0.733, "mean_absolute_difference_as_percent_of_the_mean_size": 9.8, "mean_absolute_difference_in_changes_between_members_as_percent_of_their_mean_size": 6.2}, "HSE06 against r²SCAN+rVV10": {"on_each_member's_sign": {"agree": 3, "disagree": 0}, "on_each_pair's_order": {"agree": 3, "disagree": 0}, "mean_difference": 0.703, "mean_absolute_difference_as_percent_of_the_mean_size": 9.4, "mean_absolute_difference_in_changes_between_members_as_percent_of_their_mean_size": 6.2}}}, {"quantity": "the mean surface stress, in N/m", "methods_and_checks": ["Single points, in VASP unless another code is named, on r²SCAN+rVV10 structures that the learned potential PET-MAD searched, at 0 K with static nuclei. One-shot HSE06 is HSE06's energy and levels on r²SCAN+rVV10's orbitals, without self-consistency. It hasn't been checked against measurements. A search with twice the effort, from another seed, found a lower form, by over 0.02 J/m², in 0 of 40 bare films that keep their phase. The largest gain was 0.00 J/m², or 0% of their mean surface energy. The records give the forms so found, but a film with no such start may have missed as much."], "members": [{"member": "HfO2", "r²SCAN+rVV10": -1.26}, {"member": "ZrO2", "r²SCAN+rVV10": -0.48}, {"member": "Hf0.5Zr0.5O2", "r²SCAN+rVV10": -0.69}]}]}